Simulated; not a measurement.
{"formula": "Ta4AuSiC2", "space_group": "P-6m2", "property": "optical response and colour of a metal", "method": {"name": "r²SCAN", "program": "dft", "known_error": "In our tests on 21 metals, its reflectance near 633 nm missed the measured one by 4 percentage points in the median, but by 19 to 28 in copper, TiN and AuAl₂, and in an earlier test by 38 in VN."}, "notes": ["The spectrum is that of independent particles, without local fields or spin–orbit coupling. The free electrons' damping isn't calculated, but taken as 0.1 eV. The transitions between bands are smeared by 0.1 eV, and their lifetimes, which would smooth peaks and dips, are left out.", "A reflectance is a flat surface's at normal incidence, and the colour is that of its mirror reflection in daylight. They and ε are means over polarisations. The film is free-standing and has that mean ε, and the sunlight is AM1.5G. The sphere is far smaller than the wavelength, and a value for a range is a mean over photon energy.", "The lowest plasmon is taken as the first energy at which ε₁ rises through zero with an ε₂ under 2, or under 5 if that zero is sharp. The strongest peak of energy loss can lie far higher. Over 8 eV ε₁ often grazes zero, so the plasmon can be many eV wide, and another zero could have counted. Its energy hasn't been tested against measurement."], "structure": {"cell": {"a": 3.201, "c": 12.862}, "sites": [["Ta", "2g", 0, 0, 0.3545], ["Ta", "2h", "1/3", "2/3", 0.1717], ["Au", "1a", 0, 0, 0], ["Si", "1d", "1/3", "2/3", 0.5], ["C", "2i", "2/3", "1/3", 0.2602]], "relaxed_in": "r²SCAN", "starting_structure": "a calculated one from the Open Quantum Materials Database"}, "values": {"unscreened_plasma_energy_of_free_electrons_eV": 3.68, "least_unscreened_plasma_energy_over_polarisations_eV": 2.87, "polarisation_of_plasmon_and_onset": "across c", "lowest_plasmon_eV": 20.13, "interband_onset_eV": null, "reflectance_percent": {"450 nm": 48, "550 nm": 52, "633 nm": 54, "650 nm": 56}, "permittivity_at_633_nm": {"ε1": -0.46, "ε2": 19}, "interband_ε2": {"0.5 eV": 36, "0.75 eV": 39, "1 eV": 40, "1.25 eV": 41, "1.5 eV": 38, "2 eV": 18, "3 eV": 16, "5 eV": 10}, "plasmonic_quality_−ε1/ε2_at_633_nm": 0.02, "colour_CIELAB": {"L*": 77, "a*": 0, "b*": 3, "C*": 3}, "sunlight_absorbed_by_an_opaque_piece_percent": 43, "daylight_through_a_10_nm_film_percent": 23, "width_of_hyperbolic_range_eV": 0.0, "absorption_of_a_small_sphere_in_water_um2_per_um3": {"400 to 700 nm": 13, "700 to 1350 nm": 3.7}, "mean_interband_ε2_from_800_to_2500_nm": 39}, "ground_state": {"method": "r²SCAN", "program": "dft", "energy_above_hull_meV_per_atom": 91, "magnetic_order": "none"}, "notes_on_the_results": {"notes": ["The free electrons' plasma energy is 3.68 eV (4.0 across c and 2.9 along c). The plasmon is given for light polarised across c, where the crystal conducts best. That polarisation's ε₁ first rises through zero at 0.54 eV, but with an ε₂ of 43 that is too damped to count as a plasmon. The lowest zero that is sharp, or has little loss, is the plasmon at 20.13 eV.", "Up to 8 eV, the mean ε₂ of the transitions between bands has local peaks of 42 at 1.2 eV and 9.8 at 7.3 eV. For light polarised across c, the ε₂ of the transitions between bands is already over 1 at 0.3 eV, the lowest energy that is looked at, so no onset is given. A clear window, in which it stays under 1 just above the plasmon, is looked for only where the plasmon lies under 5 eV.", "At 633 nm, by axis, ε is 1.9 + 19i across c and −5.2 + 18i along c. Depending on the polarisation, it reflects 52% across c and 58% along c, a contrast of 7 points by the unrounded values.", "The absorption of a small sphere of it in water has no strong, clear peak between 0.5 and 5 eV, but rises to 47 μm² per μm³ by 5 eV. The sphere's plasmon needs ε₁ near −3.5 and a small ε₂.", "From 4.20 eV to 5.31 eV, ε₁ is negative for one polarisation and positive for another, and that is the widest of several such stretches. But to count as hyperbolic it has to be larger in size than ε₂ in both, and no such range is 0.05 eV wide. Within that stretch it comes nearest at 4.44 eV, where ε is −1.5 + 12i across c and 2.5 + 9.9i along c."]}, "run_times": {"this_property": ["r²SCAN single point with independent-particle optics (8 atoms, 784 k-points, 98 bands, k·p interpolation between the k-points): 1.8 min on 4 vCPUs (Intel Xeon)."]}}